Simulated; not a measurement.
{"formula": "Y2Sc3", "space_group": "R-3m", "property": "relaxed structure and formation energy", "method": {"name": "r²SCAN", "program": "dft", "known_error": "On alloys and other crystals with few anions or none in our tests, it missed measured formation enthalpies by 0.05 eV per atom and volumes by 1.5% on average. Its competing phases and elements may have used any of our builds. Put on one zero, their energies agreed within 0.13 meV per atom in nine of ten, but about one magnetic run in fifty ended in another state."}, "notes": ["A learned potential took the relaxation's first steps, and DFT finished it. No distortion of lower symmetry was looked for, except any that an order of spins or orbitals brings, so the crystal may be unstable against one.", "The hull is built from a list of measured and predicted phases of these elements, in the same method. Most of those were relaxed by a learned potential and then loosely by DFT, which in a few left the potential's cell as it was.", "In our tests the cohesive energies of 22 transition metals missed by 0.4 eV per atom on average, and a compound carries its elements' errors in proportion.", "The states at the Fermi level are averaged over about 0.1 eV.", "A label such as Sc1 counts that element's sites, in the structure's order.", "The formation energy is relative to hcp Y (ferromagnetic in r²SCAN, unlike the real metal; the moments lower that metal by about 40 meV per Y atom) and hcp Sc (ferromagnetic in r²SCAN, unlike the real metal; the moments lower that metal by about 40 meV per Sc atom).", "Our list of phases has no other structure of this formula, so none was compared.", "r²SCAN can give a metal moments that are too large, or that the real one lacks, and can choose the wrong order."], "structure": {"cell": {"a": 3.432, "c": 42.138}, "sites": [["Y", "6c", 0, 0, 0.2028], ["Sc", "3a", 0, 0, 0], ["Sc", "6c", 0, 0, 0.3966]], "relaxed_in": "r²SCAN", "before_relaxation": {"source": "a calculated one from the Alexandria database", "space_group": "R-3m", "cell": {"a": 3.404, "c": 41.154}, "sites": [["Y", "6c", 0, 0, 0.2034], ["Sc", "3a", 0, 0, 0], ["Sc", "6c", 0, 0, 0.396]]}}, "values": {"formation_energy_eV_per_atom": 0.097, "energy_above_hull_meV_per_atom": 97, "cohesive_energy_eV_per_atom": 3.97, "band_gap_eV": 0.0, "states_at_fermi_level_per_eV_per_atom": 1.05, "unenhanced_sommerfeld_coefficient_mJ_per_K2_per_mol_of_atoms": 2.48, "density_g_per_cm3": 3.62, "volume_Å3_per_atom": 28.65, "magnetic_order": "ferromagnetic", "kind_of_order_is_decided_in_this_method": true, "net_moment_μB_per_formula_unit": 2.93, "dimensions_of_bonding": 3, "is_polar": false, "nearest_neighbours_Å": {"Sc–Sc": 3.32, "Y–Y": 3.43}, "neighbours": {"Y": "9 Y (6 at 3.43 and 3 at 3.63 Å) and 3 Sc at 3.46 Å [cuboctahedron]", "Sc1": "12 Sc (6 at 3.32 and 6 at 3.43 Å) [cuboctahedron]", "Sc2": "9 Sc (3 at 3.32 and 6 at 3.43 Å) and 3 Y at 3.46 Å [cuboctahedron]"}, "lowest_mixture_of_other_formulas": [{"formula": "Sc", "share_of_atoms": 0.6}, {"formula": "Y", "share_of_atoms": 0.4}], "energy_above_that_mixture_meV_per_atom": 97}, "run_times": {"relaxation_and_ground_state": ["The learned potential PET-MAD, first guess at the structure, which DFT may not use (5 atoms): 10 s on 4 vCPUs (Intel Xeon).", "r²SCAN single point, 12 runs: from 7 s (5 atoms, 361 k-points, light settings) to 93 s (5 atoms, 784 k-points, spin-polarised) on 4 vCPUs (Intel Xeon), summing to 7.0 min.", "r²SCAN single point, 5 runs (spin-polarised): from 17 s (10 atoms, 196 k-points, light settings) to 5.7 min (20 atoms, 400 k-points, light settings) on 16 vCPUs, summing to 8.1 min.", "r²SCAN relaxation, 2 runs (spin-polarised, 5 steps): 15 s (10 atoms, 169 k-points) and 17 s (5 atoms, 289 k-points) on 16 vCPUs (Intel Xeon).", "r²SCAN single point, 2 runs (10 atoms, spin-polarised, light settings): 49 s (200 k-points) and 51 s (196 k-points) on 16 vCPUs (AMD EPYC).", "r²SCAN single point with band energies (5 atoms, 784 k-points, bands at 165 k-points, spin-polarised): 25 s on 16 vCPUs (Intel Xeon).", "Together these used 3.3 vCPU-hours."]}}